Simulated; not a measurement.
{"formula": "Si3CCl8", "space_group": "P-1", "property": "spin–orbit splittings at the band edges", "method": {"name": "r²SCAN with spin–orbit coupling", "program": "dft", "known_error": "In our tests on 11 semiconductors with no atom heavier than tellurium, r²SCAN's split-off energies were typically 5% under the measured ones (in Carrier and Wei, arXiv:cond-mat/0403409), while its gaps are usually too narrow, and its spin splittings have had only one test against measurement (Sakano et al., arXiv:1205.3005)."}, "notes": ["The bands, and so the gap, were made self-consistent with spin–orbit coupling, with no atom moved.", "The crystal has an inversion, which with time reversal keeps every level twofold, so no band's spins are split.", "Coordinates of k are in the reciprocal axes of the conventional cell.", "The remaining notes are on the crystal's structure and ground state.", "In a crystal of molecules, the gap in r²SCAN+rVV10 was typically 35 to 45% narrower than by G₀W₀ in our tests."], "values": {"r²SCAN_gap_without_the_coupling_eV": 4.99, "r²SCAN_gap_with_the_coupling_eV": 4.99, "valence_top_at": "near k = (0.49, 0.23, −0.26)", "conduction_bottom_at": "zone-boundary point k = (0, 0, 0.5)", "valence_spin_splitting_meV": 0, "valence_spin_splitting_coefficient_α_eV_Å": 0, "conduction_spin_splitting_meV": 0, "conduction_spin_splitting_coefficient_α_eV_Å": 0}, "structure": {"cell": {"a": 8.43, "b": 8.869, "c": 9.011, "alpha": 95.1, "beta": 115.94, "gamma": 102.05}, "sites": [["Si", "2i", 0.017, 0.2145, 0.282], ["Si", "2i", 0.1105, 0.9302, 0.1021], ["Si", "2i", 0.3076, 0.2946, 0.1609], ["C", "2i", 0.0901, 0.1419, 0.122], ["Cl", "2i", 0.0932, 0.8141, 0.2803], ["Cl", "2i", 0.0999, 0.6062, 0.7779], ["Cl", "2i", 0.168, 0.9528, 0.6924], ["Cl", "2i", 0.2355, 0.2924, 0.5163], ["Cl", "2i", 0.2855, 0.5168, 0.1999], ["Cl", "2i", 0.3524, 0.9194, 0.1099], ["Cl", "2i", 0.3716, 0.2846, 0.9686], ["Cl", "2i", 0.4702, 0.7246, 0.6332]], "relaxed_in": "r²SCAN+rVV10", "starting_structure": "a calculated one from the Materials Project"}, "ground_state": {"method": "r²SCAN+rVV10", "program": "dft", "energy_above_hull_meV_per_atom": 59, "magnetic_order": "none"}, "notes_on_the_results": {"notes": ["Without the coupling, neither edge is a threefold level that lies clear of the other bands, so no split-off energy is given."]}, "run_times": {"this_property": ["r²SCAN single point, 2 runs (24 atoms): 6 s (3×3×3 k-mesh) and 17 s (80 k-points) on 16 vCPUs (AMD EPYC).", "r²SCAN single point with band energies, 3 runs (24 atoms, 3×3×3 k-mesh): from 11 s (bands at 15 k-points) to 24 s (bands at 97 k-points) on 16 vCPUs, summing to 55 s.", "r²SCAN+SOC single point with band energies (24 atoms, 3×3×3 k-mesh, with a search for the band edges over many further k-points): 23 s on 16 vCPUs (AMD EPYC).", "Together these used 27 vCPU-minutes."]}}